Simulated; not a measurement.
{"formula": "Na3AmI6", "space_group": "C2", "property": "orbital make-up of the electronic states", "method": {"name": "r²SCAN+rVV10, with Löwdin's projections of the states", "program": "our DFT code", "known_error": "In our tests on 61 crystals, our DFT code and VASP agreed within 0.05 eV on a centre and 1 point on a share nine times in ten, but another choice of orbitals often changes a share by 10 to 60% of itself, and typically moves a centre by 0.1 eV, or by 0.3 for an early metal's d and 0.7 for a metal's p."}, "notes": ["Our DFT code projects the states on free atoms' orbitals, made orthogonal by Löwdin's method, and our own script averages over energy, so counts and shares are approximate.", "A shell's centre is the mean energy of the middle 80% of its filled states, over all its element's atoms, and its marks are the means around their 10% and 90% points. Its count includes its share of the bonds, so a formally empty shell has one too.", "Energies are from the valence-band top, and states are counted down to −12 eV, or −17 for Am 6d and I 5p. A shell may have gaps between its marks, so its centre is a mean and needn't be a level. Weight in a distant band can pull a mark far out, and the centre too.", "In reality the 5f states of Am are much changed by spin–orbit coupling and by correlation, which are left out, so their figures are only a rough guide.", "The shares of the highest filled and the lowest empty state are means over any states that are degenerate with them. Those within 0.3 eV can differ, since a flatter band nearby can outweigh that state.", "The rest of the states lies in shells that aren't named, such as most elements' outer s, or in no orbital, as between the atoms. Most metals' empty p shells aren't projected on, so their neighbours' counts and shares take in part of that weight.", "The d shell of Am is wide enough to take in part of the neighbours' states, so its weight in the filled states can be too high.", "These states are calculated without spin–orbit coupling, which would split I 5p.", "The remaining notes are on the crystal's structure and ground state.", "Nearly all the compounds of Am from which the hull is built are copies of like elements' compounds, so a missing competing phase is likelier than usual.", "A partly filled 5f shell has several states in r²SCAN, and a calculation can end in one that is up to 0.1 eV per atom above the lowest, with another gap and another ranking of the magnetic orders. In our tests against measurement, r²SCAN bound trivalent americium too weakly, by about 0.8 eV for each Am atom, and tetravalent by 0.4. So it can make americium divalent where it really isn't.", "The ground state's moments on americium are the spins alone, without the orbital moments that spin–orbit coupling brings. In trivalent americium, the usual kind, the orbital moment cancels the spin, so americium may really have no moment.", "r²SCAN puts the filled 5f levels of americium too high and the empty ones too low, so the real gap may be much wider than r²SCAN's, as it was by 1.5 to 2 eV in our tests of three dioxides.", "r²SCAN+rVV10 can choose the wrong magnetic order, or give one to a crystal that really has none."], "caution": "The crystal's structure or ground state is in some doubt; see the notes after the results.", "values": {"filled_shells": {"Am 6d": {"electrons_per_atom": 2.0, "centre_eV": null, "lower_mark_eV": null, "upper_mark_eV": -1.3}, "Am 5f": {"electrons_per_atom": 6.4, "centre_eV": -0.81, "lower_mark_eV": -1.6, "upper_mark_eV": -0.2}, "I 5p": {"electrons_per_atom": 5.4, "centre_eV": -1.48, "lower_mark_eV": -2.5, "upper_mark_eV": -0.6}}, "shares_within_0.3_eV_of_the_valence_band_top_percent": {"Am 5f": 55, "I 5p": 44, "the rest": 1}, "shares_within_0.3_eV_of_the_conduction_band_bottom_percent": {"Am 5f": 73, "I 5p": 25, "the rest": 1}, "shares_of_the_highest_filled_state_percent": {"I 5p": 53, "Am 5f": 46, "the rest": 1}, "shares_of_the_lowest_empty_state_percent": {"Am 5f": 76, "I 5p": 23, "the rest": 1}}, "structure": {"cell": {"a": 7.866, "b": 13.573, "c": 7.602, "beta": 110.25}, "sites": [["Na", "2a", 0, 0, 0], ["Na", "2a", 0, 0.3361, 0], ["Na", "2b", 0, 0.8365, 0.5], ["Am", "2a", 0, 0.6668, 0], ["I", "4c", 0.2463, 0.8302, 0.2487], ["I", "4c", 0.2444, 0.6683, 0.7561], ["I", "4c", 0.2476, 0.5047, 0.249]], "relaxed_in": "r²SCAN+rVV10", "starting_structure": "a guess, made by putting other elements into another crystal's structure, with its cell estimated from like compounds, by learned potentials and a fit to DFT's volumes"}, "ground_state": {"method": "r²SCAN+rVV10", "program": "our DFT code", "energy_above_hull_meV_per_atom": 19, "magnetic_order": "antiferromagnetic", "kind_of_order_is_decided_in_this_method": false}, "notes_on_the_results": {"notes": ["Part of Am 6d lies far down, among the s bands, which pull its lower mark down to −11.6 eV, and can pull its centre too, which comes out at −3.59 eV, so neither is given as a value.", "The remaining notes are on the crystal's structure and ground state.", "The magnetic order is undecided, since the lowest states are too close to rank with confidence. The spins lie 7.6 Å or more apart and hardly couple, so they would be paramagnetic at all but the lowest temperatures.", "The gap depends on the order: in r²SCAN+rVV10 and on the same k-points, another state, with a net moment of 6.0 μB per formula unit, has a gap that is 0.14 eV narrower.", "The ground state's band edges weren't searched for again with spin–orbit coupling, so its gap with that may be too wide."]}, "run_times": {"this_property": ["Our DFT code, r²SCAN+rVV10 single point with density of states (20 atoms, 48 k-points, 280-point k-mesh for the density of states, spin-polarised): 12 min on 16 vCPUs (AMD EPYC)."]}}